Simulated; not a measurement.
{"formula": "Pd3AuSn2", "space_group": "Pmc2_1", "property": "optical response and colour of a metal", "method": {"name": "r²SCAN", "program": "dft", "known_error": "In our tests on 21 metals, its reflectance near 633 nm missed the measured one by 4 percentage points in the median, but by 19 to 28 in copper, TiN and AuAl₂, and in an earlier test by 38 in VN."}, "notes": ["The spectrum is that of independent particles, without local fields or spin–orbit coupling. The free electrons' damping isn't calculated, but taken as 0.1 eV. The transitions between bands are smeared by 0.1 eV, and their lifetimes, which would smooth peaks and dips, are left out.", "A reflectance is a flat surface's at normal incidence, and the colour is that of its mirror reflection in daylight. They and ε are means over polarisations. The film is free-standing and has that mean ε, and the sunlight is AM1.5G. The sphere is far smaller than the wavelength, and a value for a range is a mean over photon energy.", "The lowest plasmon is taken as the first energy at which ε₁ rises through zero with an ε₂ under 2, or under 5 if that zero is sharp. The strongest peak of energy loss can lie far higher. Over 8 eV ε₁ often grazes zero, so the plasmon can be many eV wide, and another zero could have counted. Its energy hasn't been tested against measurement."], "caution": "The crystal's structure or ground state is in some doubt; see the notes after the results.", "values": {"unscreened_plasma_energy_of_free_electrons_eV": 5.44, "least_unscreened_plasma_energy_over_polarisations_eV": 4.78, "polarisation_of_plasmon_and_onset": "along a", "lowest_plasmon_eV": 11.66, "interband_onset_eV": null, "reflectance_percent": {"450 nm": 47, "550 nm": 53, "633 nm": 59, "650 nm": 60}, "permittivity_at_633_nm": {"ε1": -6.4, "ε2": 14}, "interband_ε2": {"0.5 eV": 66, "0.75 eV": 40, "1 eV": 30, "1.25 eV": 23, "1.5 eV": 18, "2 eV": 13, "3 eV": 9.4, "5 eV": 7.6}, "plasmonic_quality_−ε1/ε2_at_633_nm": 0.47, "colour_CIELAB": {"L*": 78, "a*": 2, "b*": 6, "C*": 6}, "sunlight_absorbed_by_an_opaque_piece_percent": 36, "daylight_through_a_10_nm_film_percent": 33, "width_of_hyperbolic_range_eV": 0.0, "absorption_of_a_small_sphere_in_water_um2_per_um3": {"400 to 700 nm": 23, "700 to 1350 nm": 5.1}, "mean_interband_ε2_from_800_to_2500_nm": 32}, "structure": {"cell": {"a": 4.488, "b": 8.234, "c": 5.666}, "sites": [["Pd", "2a", 0, 0.0367, 0], ["Pd", "2a", 0, 0.3119, 0.3399], ["Pd", "2b", 0.5, 0.1921, 0.7163], ["Au", "2b", 0.5, 0.4653, 0.0776], ["Sn", "2a", 0, 0.3477, 0.8246], ["Sn", "2b", 0.5, 0.1309, 0.2497]], "relaxed_in": "r²SCAN", "starting_structure": "a calculated one from the Alexandria database"}, "ground_state": {"method": "r²SCAN", "program": "dft", "energy_above_hull_meV_per_atom": 60, "magnetic_order": "none"}, "notes_on_the_results": {"notes": ["The free electrons' plasma energy is 5.44 eV (6.2 along a, 5.3 along b and 4.8 along c). The plasmon is given for light polarised along a, where the crystal conducts best. That polarisation's ε₁ first rises through zero at 3.49 eV, but with an ε₂ of 8.9 that is too damped to count as a plasmon. The lowest zero that is sharp, or has little loss, is the plasmon at 11.66 eV.", "For light polarised along a, the ε₂ of the transitions between bands is already over 1 at 0.3 eV, the lowest energy that is looked at, so no onset is given. A clear window, in which it stays under 1 just above the plasmon, is looked for only where the plasmon lies under 5 eV.", "The absorption of a small sphere of it in water has no strong, clear peak between 0.5 and 5 eV, but rises to 58 μm² per μm³ by 5 eV. The sphere's plasmon needs ε₁ near −3.5 and a small ε₂.", "From 4.18 eV to 5.30 eV, ε₁ is negative for one polarisation and positive for another, and that is the widest of several such stretches. But to count as hyperbolic it has to be larger in size than ε₂ in both, and no such range is 0.05 eV wide. Within that stretch it comes nearest at 4.75 eV, where ε is −0.54 + 8.2i along a, 0.03 + 8.0i along b and 0.58 + 8.4i along c.", "The remaining notes are on the crystal's structure and ground state.", "Another structure of this formula, one from the Materials Project in space group P-3m1, lies 14 meV per atom below the crystal."]}, "run_times": {"this_property": ["r²SCAN single point with independent-particle optics (12 atoms, 280 k-points, 140-point k-mesh for the optics, 196 bands, k·p interpolation between the k-points): 3.7 min on 4 vCPUs (Intel Xeon)."]}}